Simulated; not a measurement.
{"material": "amorphous SiO₂/largely crystalline HfO₂ with an oxide layer of 50% Sr and 50% Ti", "family": "dipole layers between amorphous silica and largely crystalline hafnia", "design": {"dopant": "Sr", "codopant": "Ti", "share": 50}, "added_cations_1e14_per_cm2": {"Sr": 3.63, "Ti": 3.63}, "method": "Learned potentials made this structure. NEP89 quenched the two films, and PET-MAD relaxed them, and then, with every mass set to 25 u, melted the middle of the stack at 5000 K, held it at 3200 K for 4.5 ps, cooled it to 1400 K in 9 ps and then to 100 K, and relaxed it. r²SCAN at 500 eV (PAW, Γ point, dipole correction) then relaxed it for up to 12 steps, towards 0.12 eV/Å. Atoms tagged 0 stayed where the potentials put them, and those tagged 2 moved as one body. The undoped stacks' and crystalline oxides' values were calculated beforehand in the DFT code, with the same PAW files. A threshold shift is the vacuum step of a blank, which is the same stack with a layer of HfO₂, less this stack's.", "check_against_measurements": "This method missed its check: for six elements, differences between mean shifts were 0.32 V off, where 0.25 was allowed and predicting no change gives 0.44. That supports a large change's direction, and not its size. The other quantities are unchecked. Measured with Sr alone, in other stacks: the most negative of five caps of unknown dose (Kirsch et al., Applied Physics Letters, 2008), whose shifts were 0.25 to 0.6 V in size (Sivasubramani et al., VLSI Symposium 2007). Measured with Ti alone, in other stacks: about +0.25 V for 1 nm of its oxide (Maeng et al., Applied Physics Letters 96, 082905, 2010).", "limits": "There is no silicon channel, gate metal or fixed charge, and the layer was put at the interface by hand. The potentials have no explicit long-range electrostatics. PET-MAD's energies favour large dipoles more than r²SCAN's do, so it probably exaggerates differences between layers. The slab's free faces can set its gap. The melt's height is fixed by an assumed volume for each oxide, which the added thickness mostly repeats.", "note": "This is one small glass. Its step scatters from glass to glass by 0.6 to 1.2 V, depending on the layer, so only the mean of many is a prediction. A state's shares are as the DFT code divides it among the atoms, and another division would give other shares.", "zero_of_the_shifts": "The blank only adds HfO₂ to HfO₂, which should shift nothing, yet its vacuum step lies 0.26 ± 0.05 V from that of the stack with no layer, for an unknown cause. So the zero of these shifts is unsure by about that much, and those from the blank were mostly more negative than the measured ones.", "threshold_shift_of_all_cells_V": {"mean": -0.597, "standard_error": 0.075, "cells": 128, "mean_from_the_stack_with_no_layer": -0.332}, "r2SCAN": {"vacuum_step_hafnia_less_silica_eV": 0.375, "slab_gap_eV": 3.072, "highest_filled_state_shares": {"O": 0.94, "Si": 0.0, "Hf": 0.05, "Ti": 0.01, "Sr": 0.0}, "lowest_empty_state_shares": {"O": 0.22, "Si": 0.0, "Hf": 0.06, "Ti": 0.72, "Sr": 0.0}, "threshold_shift_V": -1.429, "largest_force_left_eV_per_angstrom": 0.267, "dopants": {"Sr": {"effective_coordination_number": 5.22, "oxygen_bond_angstrom": 2.507, "share_of_its_oxygens_on_Si": 0.37, "share_of_its_oxygens_on_Hf": 0.53}, "Ti": {"effective_coordination_number": 4.07, "oxygen_bond_angstrom": 1.872, "share_of_its_oxygens_on_Si": 0.06, "share_of_its_oxygens_on_Hf": 0.82}}, "Si_O_Si_bridges": 45, "oxygens_on_one_Si": 6, "O_O_bonds": 0}, "structure_from_the_learned_potentials": {"cell_angstrom": [10.5, 10.5, 29.0], "elements": "O Si O O O Si Si Si Si O O Si O O Si O O Si O O O Si O O O O O Si Si Si O O O O O Si O Si O Si O O O Si Si O O O Si Si O O Si O Si O O O O O O Si O O Si O O O O O O Si Hf O O Hf O Hf O Hf O O Hf O Hf O O O O O Hf Hf Hf O O Hf O O O Hf O Hf O Hf O O O O Hf Hf Hf Hf O Hf O O O Hf O O O O O Hf O Hf O O O O Hf O O O O Hf O O O O O Hf O O O O Ti Ti O O O Sr O O Sr Ti O O Sr Sr O O Ti O", "tags": "00010110100001111010110111100011010001011100000110011110100001100101011122221121112222111111222122112222111122111222211221212211111221112122221111111111111111111111", "positions_angstrom": [[9.705, 2.914, 5.273], [5.353, 4.503, 6.684], [2.316, 9.972, 5.798], [5.802, 3.876, 10.654], [0.91, 6.389, 7.614], [0.06, 6.67, 14.341], [5.379, 0.076, 11.658], [0.956, 6.766, 6.014], [1.851, 6.976, 11.756], [6.154, 0.969, 7.88], [7.594, 1.298, 5.711], [10.492, 2.656, 8.424], [0.578, 3.699, 7.328], [7.981, 8.342, 10.444], [4.696, 2.689, 10.827], [1.485, 7.094, 10.144], [2.279, 10.065, 10.113], [9.18, 1.547, 6.05], [5.382, 10.145, 10.093], [6.654, 5.392, 6.305], [0.72, 4.33, 11.496], [2.47, 9.782, 11.694], [1.204, 1.643, 8.801], [2.748, 8.258, 12.089], [7.325, 7.411, 12.895], [5.495, 1.701, 11.84], [9.694, 1.6, 12.461], [7.882, 5.614, 7.31], [3.874, 9.891, 6.334], [2.011, 6.292, 8.799], [0.621, 6.909, 12.799], [6.596, 6.185, 10.09], [5.508, 2.968, 6.167], [2.845, 5.691, 11.868], [10.183, 0.298, 5.7], [0.75, 9.684, 6.263], [4.953, 0.424, 5.632], [8.018, 6.952, 9.653], [9.308, 1.839, 7.648], [2.275, 4.434, 11.016], [10.255, 0.032, 10.301], [3.243, 3.176, 11.388], [0.666, 5.363, 5.191], [6.073, 1.426, 6.314], [3.725, 6.947, 6.497], [9.153, 5.271, 6.466], [5.13, 4.514, 8.305], [2.291, 4.785, 9.421], [9.694, 4.517, 10.817], [10.303, 4.247, 6.007], [4.221, 5.457, 6.039], [9.806, 3.403, 9.655], [0.99, 0.081, 9.242], [9.149, 9.486, 12.442], [6.294, 4.754, 9.381], [3.804, 10.355, 7.899], [1.203, 10.396, 12.492], [2.442, 7.147, 5.561], [4.506, 8.368, 6.26], [0.769, 9.697, 7.897], [0.193, 8.203, 5.798], [7.79, 8.673, 12.06], [6.554, 9.772, 12.359], [7.91, 7.113, 7.961], [4.909, 0.551, 8.848], [3.848, 10.454, 12.233], [7.689, 4.542, 8.531], [4.342, 1.94, 9.46], [3.37, 6.848, 8.093], [2.12, 0.903, 16.913], [9.264, 5.984, 10.16], [10.142, 0.17, 11.942], [1.072, 6.627, 23.37], [1.063, 2.625, 21.802], [1.071, 5.15, 21.986], [4.57, 1.373, 23.382], [0.8, 3.395, 17.695], [9.842, 8.183, 16.735], [2.821, 5.476, 23.802], [10.35, 4.915, 18.604], [0.791, 9.102, 17.955], [6.169, 6.501, 19.653], [6.319, 4.036, 22.276], [6.321, 0.225, 23.809], [1.068, 1.37, 23.382], [8.067, 10.404, 21.988], [6.556, 1.226, 19.561], [1.347, 6.388, 18.4], [9.393, 7.687, 14.816], [8.915, 9.889, 16.517], [2.764, 6.662, 16.792], [4.788, 4.471, 15.662], [8.07, 6.626, 23.373], [4.566, 7.874, 21.795], [1.07, 10.405, 21.981], [8.568, 4.59, 15.992], [2.818, 2.667, 23.757], [8.065, 2.626, 21.797], [6.027, 8.817, 17.343], [7.606, 10.167, 18.203], [6.322, 7.916, 23.75], [8.069, 1.375, 23.381], [4.57, 10.401, 21.994], [2.82, 4.035, 22.281], [3.147, 4.326, 20.165], [3.292, 8.609, 17.423], [2.814, 1.609, 19.283], [9.684, 3.791, 20.166], [6.319, 9.288, 22.278], [9.819, 9.291, 22.267], [4.951, 8.277, 18.862], [2.681, 2.796, 17.616], [2.924, 4.614, 16.569], [4.57, 6.621, 23.377], [2.813, 7.919, 23.748], [9.812, 2.67, 23.758], [8.065, 7.876, 21.788], [0.82, 7.943, 19.706], [8.495, 3.758, 17.838], [9.821, 5.481, 23.8], [4.569, 5.15, 21.987], [4.474, 0.091, 18.417], [9.82, 7.921, 23.738], [4.765, 1.998, 19.786], [4.566, 2.622, 21.797], [2.818, 9.287, 22.273], [4.668, 3.954, 13.86], [8.768, 4.163, 12.059], [9.519, 6.015, 17.054], [6.591, 9.073, 19.954], [7.97, 7.341, 19.871], [9.821, 0.226, 23.798], [6.32, 5.475, 23.801], [9.778, 6.428, 19.898], [9.721, 8.991, 20.228], [8.088, 2.655, 19.575], [2.815, 0.224, 23.801], [6.209, 3.787, 20.187], [8.069, 5.153, 21.985], [1.072, 7.875, 21.784], [6.316, 2.667, 23.752], [9.818, 4.038, 22.281], [8.902, 2.877, 14.969], [1.197, 7.04, 15.491], [8.386, 8.13, 18.12], [9.962, 5.141, 14.414], [4.693, 5.016, 19.578], [5.047, 0.61, 16.561], [6.758, 0.922, 16.832], [4.259, 2.334, 16.153], [4.765, 10.312, 15.041], [10.119, 1.449, 16.617], [4.094, 6.384, 18.438], [4.356, 6.481, 15.535], [6.65, 5.096, 12.814], [2.528, 10.148, 18.254], [6.769, 5.081, 15.457], [4.648, 3.487, 18.342], [6.055, 8.221, 15.004], [3.298, 1.823, 13.966], [2.64, 9.087, 19.971], [8.965, 1.083, 18.76], [10.016, 3.155, 13.53], [1.039, 2.697, 14.169]]}, "structure_after_r2SCAN": {"cell_angstrom": [10.5, 10.5, 29.0], "elements": "O Si O O O Si Si Si Si O O Si O O Si O O Si O O O Si O O O O O Si Si Si O O O O O Si O Si O Si O O O Si Si O O O Si Si O O Si O Si O O O O O O Si O O Si O O O O O O Si Hf O O Hf O Hf O Hf O O Hf O Hf O O O O O Hf Hf Hf O O Hf O O O Hf O Hf O Hf O O O O Hf Hf Hf Hf O Hf O O O Hf O O O O O Hf O Hf O O O O Hf O O O O Hf O O O O O Hf O O O O Ti Ti O O O Sr O O Sr Ti O O Sr Sr O O Ti O", "tags": "00010110100001111010110111100011010001011100000110011110100001100101011122221121112222111111222122112222111122111222211221212211111221112122221111111111111111111111", "positions_angstrom": [[9.705, 2.914, 5.273], [5.353, 4.503, 6.684], [2.316, 9.972, 5.798], [5.815, 3.908, 10.652], [0.91, 6.389, 7.614], [0.278, 6.85, 14.256], [5.38, 0.101, 11.665], [0.956, 6.766, 6.014], [1.97, 7.055, 11.685], [6.154, 0.969, 7.88], [7.594, 1.298, 5.711], [10.492, 2.656, 8.424], [0.578, 3.699, 7.328], [8.012, 8.392, 10.403], [4.73, 2.706, 10.821], [1.529, 7.145, 10.101], [2.307, 10.113, 10.097], [9.18, 1.547, 6.05], [5.36, 10.148, 10.097], [6.654, 5.392, 6.305], [0.754, 4.366, 11.496], [2.508, 9.832, 11.682], [1.204, 1.643, 8.801], [2.918, 8.308, 11.974], [7.456, 7.452, 12.859], [5.562, 1.722, 11.805], [9.852, 1.714, 12.383], [7.882, 5.614, 7.31], [3.874, 9.891, 6.334], [2.011, 6.292, 8.799], [0.726, 7.073, 12.685], [6.618, 6.212, 10.076], [5.508, 2.968, 6.167], [2.91, 5.732, 11.816], [10.183, 0.298, 5.7], [0.75, 9.684, 6.263], [4.953, 0.424, 5.632], [8.042, 6.984, 9.646], [9.308, 1.839, 7.648], [2.31, 4.459, 11.018], [10.262, 0.043, 10.279], [3.287, 3.211, 11.392], [0.666, 5.363, 5.191], [6.073, 1.426, 6.314], [3.725, 6.947, 6.497], [9.153, 5.271, 6.466], [5.13, 4.514, 8.305], [2.29, 4.79, 9.416], [9.725, 4.565, 10.798], [10.303, 4.247, 6.007], [4.221, 5.457, 6.039], [9.84, 3.437, 9.645], [1.001, 0.086, 9.241], [9.112, 9.629, 12.421], [6.299, 4.777, 9.383], [3.804, 10.355, 7.899], [1.199, 10.326, 12.475], [2.442, 7.147, 5.561], [4.506, 8.368, 6.26], [0.769, 9.697, 7.897], [0.193, 8.203, 5.798], [7.826, 8.733, 12.019], [6.534, 9.747, 12.326], [7.91, 7.113, 7.961], [4.909, 0.551, 8.848], [3.842, 10.569, 12.233], [7.689, 4.542, 8.531], [4.36, 1.953, 9.454], [3.37, 6.848, 8.093], [2.316, 1.153, 16.876], [9.303, 6.022, 10.118], [10.18, 0.233, 11.92], [1.551, 7.003, 23.22], [1.543, 3.001, 21.652], [1.551, 5.526, 21.836], [5.049, 1.749, 23.232], [1.1, 3.66, 17.516], [10.111, 8.436, 16.599], [3.301, 5.853, 23.652], [10.714, 5.183, 18.422], [1.15, 9.178, 17.785], [6.576, 6.881, 19.531], [6.799, 4.412, 22.126], [6.801, 0.601, 23.658], [1.548, 1.746, 23.232], [8.547, 10.78, 21.838], [6.939, 1.568, 19.383], [1.765, 6.557, 18.271], [9.607, 7.869, 14.714], [9.291, 10.186, 16.392], [3.081, 6.885, 16.612], [5.114, 4.597, 15.746], [8.55, 7.002, 23.222], [5.046, 8.25, 21.644], [1.549, 10.781, 21.83], [8.847, 4.833, 15.89], [3.298, 3.043, 23.606], [8.544, 3.002, 21.646], [6.285, 9.368, 17.245], [7.988, 10.527, 18.094], [6.802, 8.292, 23.6], [8.548, 1.751, 23.23], [5.05, 10.777, 21.843], [3.299, 4.411, 22.13], [3.724, 4.745, 19.999], [3.643, 8.931, 16.963], [3.316, 2.288, 19.266], [10.128, 4.114, 20.019], [6.799, 9.664, 22.128], [10.298, 9.667, 22.116], [5.238, 8.73, 18.872], [2.987, 3.044, 17.522], [3.206, 4.86, 16.466], [5.05, 6.997, 23.227], [3.293, 8.295, 23.597], [10.292, 3.047, 23.608], [8.545, 8.252, 21.637], [1.218, 8.122, 19.591], [8.851, 4.017, 17.719], [10.3, 5.857, 23.65], [5.048, 5.526, 21.837], [4.648, 0.36, 18.345], [10.3, 8.298, 23.587], [5.237, 2.546, 19.618], [5.046, 2.998, 21.647], [3.298, 9.663, 22.122], [4.946, 3.979, 13.948], [8.804, 4.238, 12.034], [9.815, 6.287, 16.926], [6.988, 9.429, 19.836], [8.376, 7.69, 19.741], [10.3, 0.603, 23.648], [6.8, 5.851, 23.65], [10.156, 6.734, 19.72], [10.183, 9.287, 20.053], [8.528, 2.956, 19.472], [3.295, 0.6, 23.651], [6.679, 4.156, 20.014], [8.549, 5.53, 21.835], [1.552, 8.252, 21.634], [6.796, 3.043, 23.601], [10.297, 4.414, 22.131], [9.093, 3.096, 14.87], [1.476, 7.248, 15.316], [8.63, 8.434, 17.945], [10.235, 5.308, 14.327], [5.188, 5.468, 19.312], [5.486, 0.689, 16.51], [7.138, 1.282, 16.733], [4.528, 2.447, 16.203], [5.18, 10.575, 14.892], [10.435, 1.753, 16.451], [4.479, 6.88, 18.263], [4.684, 6.625, 15.417], [6.719, 5.175, 12.83], [2.837, 10.208, 17.906], [7.048, 5.319, 15.407], [5.191, 4.028, 18.023], [6.37, 8.349, 15.018], [3.573, 1.937, 14.063], [3.159, 9.203, 19.677], [9.387, 1.383, 18.654], [10.209, 3.276, 13.448], [1.214, 2.763, 14.116]]}, "run_times": ["melt and quench of 2 cells with the learned potential PET-MAD, 64 runs (164 atoms): 2,207 to 5,026 s each on 4 vCPUs (AMD EPYC, Intel Xeon).", "r²SCAN relaxation, 128 runs (164 atoms): 118 to 1,129 s each on 16 vCPUs (AMD EPYC, Intel Xeon).", "HSE06 single point, 4 runs (164 atoms): 443 to 894 s each on 16 vCPUs (AMD EPYC, Intel Xeon)."]}